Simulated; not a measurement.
{"material": "amorphous SiO₂/largely crystalline HfO₂ with an oxide layer of 75% Al and 25% W", "family": "dipole layers between amorphous silica and largely crystalline hafnia", "design": {"dopant": "W", "codopant": "Al", "share": 75}, "added_cations_1e14_per_cm2": {"Al": 5.44, "W": 1.81}, "method": "Learned potentials made this structure. NEP89 quenched the two films, and PET-MAD relaxed them, and then, with every mass set to 25 u, melted the middle of the stack at 5000 K, held it at 3200 K for 4.5 ps, cooled it to 1400 K in 9 ps and then to 100 K, and relaxed it. r²SCAN at 500 eV (PAW, Γ point, dipole correction) then relaxed it for up to 12 steps, towards 0.12 eV/Å. Atoms tagged 0 stayed where the potentials put them, and those tagged 2 moved as one body. The undoped stacks' and crystalline oxides' values were calculated beforehand in the DFT code, with the same PAW files. A threshold shift is the vacuum step of a blank, which is the same stack with a layer of HfO₂, less this stack's.", "check_against_measurements": "This method missed its check: for six elements, differences between mean shifts were 0.32 V off, where 0.25 was allowed and predicting no change gives 0.44. That supports a large change's direction, and not its size. The other quantities are unchecked. Measured with Al alone, in other stacks: +40 mV for each 10¹⁴/cm² (Suarez-Segovia et al., IEEE Electron Device Letters), and +0.12 V for 0.56 nm of its oxide (Zheng et al., IEEE Transactions on Electron Devices, 2022). No measured shift was compared for W.", "limits": "There is no silicon channel, gate metal or fixed charge, and the layer was put at the interface by hand. The potentials have no explicit long-range electrostatics. PET-MAD's energies favour large dipoles more than r²SCAN's do, so it probably exaggerates differences between layers. The slab's free faces can set its gap. The melt's height is fixed by an assumed volume for each oxide, which the added thickness mostly repeats.", "note": "This is one small glass. Its step scatters from glass to glass by 0.6 to 1.2 V, depending on the layer, so only the mean of many is a prediction. A state's shares are as the DFT code divides it among the atoms, and another division would give other shares.", "zero_of_the_shifts": "The blank only adds HfO₂ to HfO₂, which should shift nothing, yet its vacuum step lies 0.26 ± 0.05 V from that of the stack with no layer, for an unknown cause. So the zero of these shifts is unsure by about that much, and those from the blank were mostly more negative than the measured ones.", "threshold_shift_of_all_cells_V": {"mean": 0.065, "standard_error": 0.077, "cells": 125, "mean_from_the_stack_with_no_layer": 0.329}, "r2SCAN": {"vacuum_step_hafnia_less_silica_eV": -1.298, "slab_gap_eV": 3.016, "highest_filled_state_shares": {"Si": 0.0, "O": 0.95, "Hf": 0.05, "Al": 0.0, "W": 0.0}, "lowest_empty_state_shares": {"Si": 0.0, "O": 0.4, "Hf": 0.03, "Al": 0.02, "W": 0.54}, "threshold_shift_V": -0.497, "largest_force_left_eV_per_angstrom": 0.114, "dopants": {"Al": {"effective_coordination_number": 4.04, "oxygen_bond_angstrom": 1.78, "share_of_its_oxygens_on_Si": 0.37, "share_of_its_oxygens_on_Hf": 0.42}, "W": {"effective_coordination_number": 4.62, "oxygen_bond_angstrom": 1.833, "share_of_its_oxygens_on_Si": 0.0, "share_of_its_oxygens_on_Hf": 0.5}}, "Si_O_Si_bridges": 44, "oxygens_on_one_Si": 8, "O_O_bonds": 0}, "structure_from_the_learned_potentials": {"cell_angstrom": [10.5, 10.5, 29.0], "elements": "Si O O Si O O Si O O O O O O O O O O O Si Si O Si O O O O Si Si O O Si O O Si Si O Si O Si Si O O O O Si Si O O O O O O O Si Si O O O Si Si Si O O Si O O O Si O O O Si O O O O Hf O O O O Hf O O O O Hf O O O O O O Hf O Hf O O Hf O O O O Hf Hf Hf Hf Hf O Hf Hf Hf Hf O Hf Hf Hf O Hf O O O O Hf O Hf O O O O O O O O O O Hf O O Hf O Hf O O Al Al O O O O O Al O O Al O O O O W W O O Al O O Al", "tags": "00100110100011011001000010011011101100100111100001101101110010010111010111121121111211222212122221221222112121112122112211122111221212221122211211111111111111111111111", "positions_angstrom": [[9.808, 4.388, 6.096], [6.827, 3.411, 7.89], [9.651, 6.057, 11.869], [0.954, 9.727, 6.543], [6.502, 7.398, 5.547], [4.991, 6.907, 9.935], [2.991, 4.501, 9.266], [2.878, 5.903, 8.452], [8.673, 7.496, 9.878], [0.759, 0.532, 5.558], [5.803, 4.938, 6.099], [9.678, 7.114, 7.551], [5.28, 5.913, 12.466], [4.649, 0.703, 11.559], [9.866, 4.404, 7.71], [2.946, 8.298, 9.31], [10.229, 1.484, 11.824], [4.779, 7.23, 7.384], [6.358, 0.833, 6.531], [9.06, 0.447, 11.347], [8.28, 4.0, 5.702], [10.03, 7.358, 5.988], [0.396, 3.266, 5.603], [7.738, 0.859, 7.43], [6.142, 4.657, 10.264], [0.888, 8.255, 5.862], [6.811, 3.658, 6.293], [10.066, 6.956, 10.577], [2.306, 10.005, 11.234], [4.859, 0.7, 7.247], [0.066, 4.441, 9.154], [3.03, 7.644, 11.906], [3.405, 4.198, 13.318], [3.263, 0.778, 7.682], [5.832, 3.506, 9.157], [3.529, 4.897, 10.754], [3.914, 7.117, 8.727], [10.159, 9.804, 7.565], [6.036, 1.549, 11.457], [6.037, 6.415, 6.742], [4.265, 3.652, 8.708], [0.553, 3.859, 12.411], [6.002, 2.139, 9.974], [1.56, 3.75, 9.182], [4.992, 5.616, 10.901], [0.844, 1.93, 6.408], [7.196, 6.24, 7.901], [6.655, 10.052, 5.55], [10.175, 5.834, 5.421], [2.358, 2.018, 11.673], [0.364, 5.967, 9.582], [2.39, 1.992, 6.971], [0.631, 8.141, 10.814], [3.142, 0.83, 10.897], [7.415, 8.677, 5.944], [9.186, 9.733, 12.424], [9.539, 3.889, 10.292], [3.228, 0.984, 9.291], [9.21, 0.554, 8.077], [8.287, 7.394, 8.319], [0.972, 2.299, 12.52], [6.299, 2.237, 5.686], [8.869, 8.301, 5.3], [2.221, 8.457, 10.768], [10.222, 1.77, 7.608], [5.936, 2.57, 12.808], [7.497, 0.931, 11.612], [4.399, 5.398, 13.73], [7.6, 8.695, 7.587], [9.135, 0.334, 9.707], [2.43, 9.941, 7.211], [9.622, 4.411, 11.868], [8.011, 5.026, 17.822], [0.628, 5.125, 17.903], [6.199, 5.666, 19.949], [6.211, 8.894, 23.689], [6.27, 4.569, 16.683], [2.219, 7.549, 19.241], [2.712, 8.897, 23.691], [4.023, 0.268, 17.586], [7.794, 7.874, 17.927], [8.139, 1.339, 16.228], [9.785, 2.565, 16.459], [4.457, 6.491, 21.686], [9.917, 0.1, 15.507], [6.284, 0.585, 19.8], [4.456, 2.493, 23.262], [9.709, 6.455, 23.647], [0.959, 9.216, 21.877], [2.709, 3.642, 23.7], [6.334, 6.536, 15.925], [6.207, 1.2, 23.633], [5.27, 8.781, 16.306], [2.71, 10.331, 22.157], [0.951, 1.246, 21.678], [6.211, 10.332, 22.16], [4.455, 1.241, 21.677], [0.98, 9.917, 18.057], [9.71, 10.335, 22.163], [9.711, 8.899, 23.695], [9.821, 7.56, 19.505], [4.46, 9.214, 21.871], [7.96, 1.244, 21.681], [4.461, 7.747, 23.267], [0.96, 1.02, 19.42], [8.201, 1.156, 19.583], [0.957, 2.493, 23.267], [0.94, 6.123, 19.594], [6.204, 3.642, 23.69], [0.936, 1.296, 15.931], [8.03, 6.387, 19.406], [9.696, 3.836, 18.049], [7.962, 7.748, 23.268], [4.679, 8.26, 19.096], [6.207, 5.082, 22.166], [2.708, 5.083, 22.173], [4.312, 6.368, 19.48], [2.71, 5.182, 20.071], [0.96, 7.75, 23.272], [9.707, 1.203, 23.638], [2.853, 7.762, 16.693], [1.457, 2.005, 17.796], [2.646, 0.027, 20.013], [9.709, 5.085, 22.174], [7.962, 6.494, 21.685], [3.042, 9.214, 18.566], [9.753, 10.347, 19.993], [7.503, 2.346, 18.076], [7.96, 3.968, 21.88], [7.963, 9.216, 21.875], [2.534, 10.443, 15.751], [2.71, 6.454, 23.644], [8.455, 0.044, 17.836], [2.705, 1.2, 23.628], [0.958, 3.969, 21.885], [6.212, 6.452, 23.638], [9.662, 8.964, 18.129], [10.323, 7.764, 16.568], [4.455, 3.965, 21.875], [7.957, 2.496, 23.267], [9.707, 3.644, 23.7], [5.504, 1.514, 18.17], [9.853, 2.425, 19.491], [0.955, 6.496, 21.69], [4.587, 7.098, 16.262], [8.827, 10.036, 14.109], [1.218, 1.939, 14.087], [4.58, 5.863, 17.533], [3.905, 6.763, 14.512], [7.306, 3.216, 15.478], [1.576, 8.255, 14.229], [7.015, 8.129, 16.31], [8.418, 3.861, 12.755], [7.872, 9.046, 15.152], [3.217, 8.159, 13.512], [6.09, 0.756, 16.374], [4.277, 1.593, 14.806], [9.555, 5.091, 20.0], [8.057, 1.177, 14.182], [4.341, 10.463, 15.617], [1.338, 7.294, 15.736], [1.293, 5.662, 15.27], [4.236, 9.47, 14.072], [4.532, 2.993, 13.873], [5.25, 4.444, 14.786], [5.077, 3.324, 17.678], [7.533, 2.809, 13.751]]}, "structure_after_r2SCAN": {"cell_angstrom": [10.5, 10.5, 29.0], "elements": "Si O O Si O O Si O O O O O O O O O O O Si Si O Si O O O O Si Si O O Si O O Si Si O Si O Si Si O O O O Si Si O O O O O O O Si Si O O O Si Si Si O O Si O O O Si O O O Si O O O O Hf O O O O Hf O O O O Hf O O O O O O Hf O Hf O O Hf O O O O Hf Hf Hf Hf Hf O Hf Hf Hf Hf O Hf Hf Hf O Hf O O O O Hf O Hf O O O O O O O O O O Hf O O Hf O Hf O O Al Al O O O O O Al O O Al O O O O W W O O Al O O Al", "tags": "00100110100011011001000010011011101100100111100001101101110010010111010111121121111211222212122221221222112121112122112211122111221212221122211211111111111111111111111", "positions_angstrom": [[9.808, 4.388, 6.096], [6.827, 3.411, 7.89], [9.632, 5.991, 11.86], [0.954, 9.727, 6.543], [6.502, 7.398, 5.547], [4.991, 6.893, 9.932], [2.984, 4.493, 9.25], [2.878, 5.903, 8.452], [8.654, 7.468, 9.883], [0.759, 0.532, 5.558], [5.803, 4.938, 6.099], [9.678, 7.114, 7.551], [5.271, 5.827, 12.453], [4.62, 0.633, 11.511], [9.866, 4.404, 7.71], [2.935, 8.299, 9.274], [10.179, 1.405, 11.84], [4.779, 7.23, 7.384], [6.358, 0.833, 6.531], [9.027, 0.375, 11.316], [8.28, 4.0, 5.702], [10.03, 7.358, 5.988], [0.396, 3.266, 5.603], [7.738, 0.859, 7.43], [6.149, 4.632, 10.253], [0.888, 8.255, 5.862], [6.811, 3.658, 6.293], [10.039, 6.915, 10.581], [2.291, 9.933, 11.229], [4.859, 0.7, 7.247], [0.062, 4.412, 9.15], [2.992, 7.521, 11.802], [3.371, 4.051, 13.191], [3.263, 0.778, 7.682], [5.827, 3.487, 9.149], [3.524, 4.883, 10.734], [3.914, 7.117, 8.727], [10.159, 9.804, 7.565], [6.005, 1.472, 11.4], [6.037, 6.415, 6.742], [4.265, 3.652, 8.708], [0.529, 3.784, 12.406], [5.97, 2.104, 9.938], [1.559, 3.734, 9.162], [4.991, 5.587, 10.88], [0.844, 1.93, 6.408], [7.196, 6.24, 7.901], [6.655, 10.052, 5.55], [10.175, 5.834, 5.421], [2.308, 1.941, 11.653], [0.346, 5.936, 9.586], [2.39, 1.992, 6.971], [0.597, 8.111, 10.784], [3.107, 0.765, 10.882], [7.415, 8.677, 5.944], [9.129, 9.606, 12.322], [9.54, 3.838, 10.277], [3.199, 0.964, 9.286], [9.21, 0.554, 8.077], [8.287, 7.394, 8.319], [0.934, 2.219, 12.516], [6.299, 2.237, 5.686], [8.869, 8.301, 5.3], [2.188, 8.402, 10.722], [10.222, 1.77, 7.608], [5.912, 2.485, 12.741], [7.456, 0.838, 11.533], [4.338, 5.25, 13.649], [7.6, 8.695, 7.587], [9.138, 0.309, 9.686], [2.43, 9.941, 7.211], [9.606, 4.342, 11.857], [7.922, 4.814, 17.686], [0.516, 4.821, 17.759], [6.098, 5.382, 19.777], [6.104, 8.574, 23.526], [6.168, 4.398, 16.593], [2.128, 7.264, 19.061], [2.605, 8.577, 23.528], [3.919, 0.057, 17.468], [7.694, 7.669, 17.814], [8.03, 1.11, 16.115], [9.681, 2.31, 16.371], [4.35, 6.172, 21.523], [9.854, -0.111, 15.359], [6.184, 0.306, 19.637], [4.348, 2.174, 23.1], [9.602, 6.136, 23.484], [0.852, 8.896, 21.714], [2.602, 3.322, 23.537], [6.25, 6.375, 15.831], [6.099, 0.881, 23.47], [5.158, 8.601, 16.203], [2.602, 10.011, 21.994], [0.844, 0.926, 21.514], [6.104, 10.012, 21.997], [4.348, 0.921, 21.514], [0.893, 9.69, 17.874], [9.603, 10.016, 22.0], [9.604, 8.579, 23.532], [9.745, 7.272, 19.328], [4.353, 8.894, 21.708], [7.852, 0.925, 21.518], [4.354, 7.428, 23.104], [0.873, 0.746, 19.284], [8.106, 0.867, 19.432], [0.849, 2.174, 23.104], [0.854, 5.834, 19.425], [6.097, 3.323, 23.527], [0.85, 1.078, 15.863], [7.933, 6.146, 19.262], [9.56, 3.572, 17.962], [7.855, 7.428, 23.105], [4.595, 7.979, 18.968], [6.1, 4.762, 22.003], [2.601, 4.763, 22.01], [4.205, 6.083, 19.332], [2.607, 4.877, 19.908], [0.853, 7.43, 23.109], [9.6, 0.883, 23.475], [2.758, 7.561, 16.563], [1.401, 1.774, 17.705], [2.54, -0.289, 19.871], [9.602, 4.766, 22.011], [7.855, 6.174, 21.522], [2.979, 8.938, 18.414], [9.657, 10.038, 19.833], [7.412, 2.104, 17.982], [7.853, 3.648, 21.717], [7.856, 8.897, 21.712], [2.462, 10.241, 15.595], [2.602, 6.135, 23.48], [8.379, -0.2, 17.68], [2.598, 0.881, 23.465], [0.851, 3.649, 21.722], [6.105, 6.132, 23.475], [9.582, 8.717, 17.993], [10.241, 7.548, 16.403], [4.347, 3.645, 21.712], [7.85, 2.176, 23.104], [9.599, 3.325, 23.536], [5.381, 1.318, 18.085], [9.754, 2.127, 19.368], [0.848, 6.177, 21.526], [4.499, 6.911, 16.148], [8.748, 9.869, 14.005], [1.185, 1.835, 14.07], [4.46, 5.64, 17.371], [3.798, 6.596, 14.422], [7.215, 3.034, 15.404], [1.501, 8.084, 14.075], [6.909, 7.972, 16.208], [8.399, 3.774, 12.73], [7.732, 8.948, 15.065], [3.159, 8.007, 13.415], [5.973, 0.579, 16.276], [4.206, 1.418, 14.675], [9.446, 4.811, 19.85], [7.994, 1.03, 14.069], [4.263, 10.286, 15.491], [1.264, 7.104, 15.574], [1.202, 5.472, 15.117], [4.208, 9.302, 13.938], [4.475, 2.843, 13.788], [5.15, 4.287, 14.723], [5.012, 3.149, 17.624], [7.505, 2.685, 13.685]]}, "run_times": ["melt and quench of 2 cells with the learned potential PET-MAD, 64 runs (167 atoms): 2,477 to 5,431 s each on 4 vCPUs (AMD EPYC, Intel Xeon).", "r²SCAN relaxation, 128 runs (167 atoms): 90 to 1,024 s each on 16 vCPUs (AMD EPYC, Intel Xeon).", "HSE06 single point, 4 runs (167 atoms): 403 to 511 s each on 16 vCPUs (AMD EPYC)."]}